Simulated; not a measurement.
{"formula": "Sc6As5Te", "space_group": "C2/m", "property": "optical response and colour of a metal", "method": {"name": "r²SCAN", "program": "dft", "known_error": "In our tests on 21 metals, its reflectance near 633 nm missed the measured one by 4 percentage points in the median, but by 19 to 28 in copper, TiN and AuAl₂, and in an earlier test by 38 in VN."}, "notes": ["The spectrum is that of independent particles, without local fields or spin–orbit coupling. The free electrons' damping isn't calculated, but taken as 0.1 eV. The transitions between bands are smeared by 0.1 eV, and their lifetimes, which would smooth peaks and dips, are left out.", "A reflectance is a flat surface's at normal incidence, and the colour is that of its mirror reflection in daylight. They and ε are means over polarisations. The film is free-standing and has that mean ε, and the sunlight is AM1.5G. The sphere is far smaller than the wavelength, and a value for a range is a mean over photon energy.", "The lowest plasmon is taken as the first energy at which ε₁ rises through zero with an ε₂ under 2, or under 5 if that zero is sharp. The strongest peak of energy loss can lie far higher."], "structure": {"cell": {"a": 6.796, "b": 11.75, "c": 6.787, "beta": 109.54}, "sites": [["Sc", "4i", 0.2351, 0, 0.7575], ["Sc", "8j", 0.2376, 0.1755, 0.2404], ["As", "2a", 0, 0, 0], ["As", "4g", 0, 0.3384, 0], ["As", "4h", 0, 0.1674, 0.5], ["Te", "2d", 0, 0.5, 0.5]], "relaxed_in": "r²SCAN", "starting_structure": "a calculated one from the Alexandria database"}, "values": {"unscreened_plasma_energy_of_free_electrons_eV": 3.2, "polarisation_of_plasmon_and_onset": "none, as they are those of the mean ε", "lowest_plasmon_eV": 0.76, "interband_onset_eV": null, "width_of_clear_window_above_plasmon_eV": 0.0, "reflectance_percent": {"450 nm": 40, "550 nm": 41, "633 nm": 39, "650 nm": 39}, "permittivity_at_633_nm": {"ε1": 11, "ε2": 11}, "interband_ε2": {"0.5 eV": 0.51, "0.75 eV": 1.5, "1 eV": 4.1, "1.25 eV": 8.2, "1.5 eV": 9.7, "2 eV": 11, "3 eV": 12, "5 eV": 8.5}, "colour_CIELAB": {"L*": 70, "a*": -1, "b*": 0, "C*": 1}, "sunlight_absorbed_by_an_opaque_piece_percent": 61, "daylight_through_a_10_nm_film_percent": 33, "width_of_hyperbolic_range_eV": 0.0, "absorption_of_a_small_sphere_in_water_um2_per_um3": {"400 to 700 nm": 11, "700 to 1350 nm": 4.4}, "mean_interband_ε2_from_800_to_2500_nm": 4.9}, "ground_state": {"method": "r²SCAN", "program": "dft", "energy_above_hull_meV_per_atom": 14, "magnetic_order": "none"}, "notes_on_the_results": {"notes": ["With the transitions between bands, the lowest plasmon lies at 0.76 eV, where the mean ε₁ rises through zero and ε₂, with the free electrons' part, is 3.9. With such a loss a zero counts only if its width is under a fifth of its energy, and this one's width is 0.14 eV, which depends on the assumed damping.", "Up to 8 eV, the mean ε₂ of the transitions between bands has local peaks of 13 at 2.4 eV and 7.9 at 6.8 eV. It is already over 1 at 0.3 eV, the lowest energy that is looked at, so no onset is given. But it falls under 1 higher up. Counting only energies below 5 eV, it stays there longest from 0.42 eV, and that stretch ends at 0.71 eV. It is over 1 at the plasmon, so no clear window, in which it would stay under 1, opens there.", "Between 0.5 and 5 eV, a small sphere of it in water absorbs with its most prominent peak at 0.71 eV, where its cross-section for each volume is 20 μm² per μm³ and ε is −3.0 + 3.6i for the polarisation that absorbs most. By 5 eV that cross-section has risen further, to 60. The sphere's plasmon needs ε₁ near −3.5 and a small ε₂.", "From 6.59 eV to 6.68 eV, ε₁ is negative for one polarisation and positive for another, and that is the widest of several such stretches. But to count as hyperbolic it has to be larger in size than ε₂ in both, and no such range is 0.05 eV wide. Within that stretch it comes nearest at 6.66 eV, where ε is −0.21 + 7.5i at 16° from a and 0.17 + 7.6i at 35° from c."]}, "run_times": {"this_property": ["r²SCAN single point with independent-particle optics (12 atoms, 252 k-points, 103 empty bands): 54 min on 16 vCPUs (AMD EPYC)."]}}